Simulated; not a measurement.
{"title": "Selective deposition: binding and first reactions of MoCl₅ [molybdenum pentachloride] on 4H-SiC(0001), with one H on each top Si atom", "notation": "A star marks what is bound to the surface.", "series": [{"series": "Selective deposition: MoCl₅ [molybdenum pentachloride] on each surface", "what_changes": "the surface"}, {"series": "Selective deposition: each precursor on 4H-SiC(0001), with one H on each top Si atom", "what_changes": "the precursor"}], "method": {"slab": "The slab was cut from the bulk crystal, with 4 bilayers and an H-capped back. The lowest bilayer and its H are held. For this record DFT relaxed all but the 36 held atoms of the slab's 120 (Si₄₈C₄₈H₂₄), in a periodic cell of 10.65 by 10.65 Å at 120° (0.98 nm²) that is 30 Å high.", "dft": "Plane-wave PAW DFT, with a cutoff of 510 eV (around which the plane waves fade out), the Γ point alone, Gaussian smearing of 0.01 eV and a dipole correction. Each gas is one molecule in a box, at the same cutoff. Structures were converged on r²SCAN+rVV10's own forces, to 0.03 eV/Å unless a doubt says otherwise, by our optimiser, in which a learned potential only chooses the next point. Each energy is then a single point with a search for lower electronic states, magnetic ones included. The values in HSE06-D3(BJ), optB88-vdW and rev-vdW-DF2 are such single points on r²SCAN+rVV10's structures, and not those methods' own minima or saddles. ωB97M-V was run only where r²SCAN+rVV10 gives the slab a gap of over 1.2 eV in all the states concerned.", "search_for_poses": "Poses of the whole molecule were proposed by the learned potential PET-MAD-S 1.6.0 and another learned potential, from 208 starts and by brief heating. DFT relaxed 7 of the lowest. The bound state is the lowest that stayed whole, of those and of the reactions' own starts, and a lower one may exist.", "search_for_reactions": "The sorts of reaction were chosen by rule, from the molecule's groups and the face's sites. Each was searched with the potential PET-MAD (PET-MAD-S 1.6, learned from r²SCAN without spin), with D3(BJ) added, from many docked starts at a few sites of each kind and from the lowest poses, by climbing from half-made bonds and by driving them. A second search with a learned potential proposed further paths. DFT followed the likeliest paths of the likeliest sorts, going by their tops and by how firmly their products are held. A product is its own path's, where one was joined, and a lower one may lie at another site. A saddle has a negative curvature in DFT, and was followed down on both sides. No barrier was searched for between the gas, the bound state and a path's own start. A lower path, or another reaction altogether, may exist.", "warnings": "The optimiser's points go through the program's interface for dynamics, which can warn of a trajectory's energy whenever the search jumps to an unrelated structure. A real change of electronic state at a given structure shows against its single point, and is then listed as a doubt.", "states": "All of these are r²SCAN+rVV10's, unless a key names another method. An atom's number is its place in the cell, and a bonded neighbour is any atom within about 1.3 times the sum of the covalent radii, which at a saddle can be a mere contact. Energies count from the surface before the step, with any arriving gas far away. An imaginary wavenumber is from DFT's curvature along a direction that the optimiser's model gave, so its size is a lower limit. Atoms' moments are Hirshfeld's. A slab's gap and edges are those of the whole thin slab at its k-points, surface states and underside included, so they aren't the material's own. Where a molecule has no bound empty level, its LUMO is a state of its box. The dipole is the whole cell's, and is positive where its positive end is on top. Lists of vibrations hold the other atoms still, and so can give a smaller imaginary one. Positions are those of the molecule and the atoms that hold it, with the vacuum along +z."}, "known_errors": ["This method's transition states missed our check against measurements: r²SCAN+rVV10 put 18 of 19, mostly of small molecules on silicon and metals, lower against the gas than experiments do, and was off by 0.38 eV on average (76% of their mean size, or 3.7 decades in a rate at 250 °C), and rev-vdW-DF2 by 0.30 eV (59%). A second check judged r²SCAN+rVV10's mean errors by pass marks that we fixed beforehand. Its measurements are mostly of small molecules, and its desorptions mostly of weakly bound ones, near 200 K. The 55 free-energy barriers to desorption from metals were 22% off, mostly too high, which passes, but is no better than guessing one value for all (rev-vdW-DF2 was 30% off, mostly too low, and misses). Without Au and Ag r²SCAN+rVV10's error is 32%, which would miss. The 31 on bare oxides and graphite were 18% off, which passes (rev-vdW-DF2 was 29% off, and misses). The 20 prefactors of desorption were 1.5 decades off, mostly too high, which only just passes, but is no better than guessing one value for all. The 16 free-energy barriers to a first reaction on metals were 26% off, mostly too low, which misses (rev-vdW-DF2 was 26% off, mostly too low, and misses). The 14 free-energy barriers to a layer's decomposition on metals were 51% off, mostly too high, which misses, and is no better than guessing one value for all (rev-vdW-DF2 was 50% off, and misses). The worst was four times too high, in a perfect layer that left its fragments no free site, and 3 more layers gave no value. The 10 chances that a precursor reacts at a collision were 4.2 decades off, too high in 8, which misses, and is no better than guessing one value for all (rev-vdW-DF2 was 4.0 decades off, too high in 8, and misses). About half of those references are our estimates from the dose that saturates a face, whereas the calculation is for its best site. The 12 chances that H₂ or CH₄ reacts at a collision with a metal were 1.6 decades off, too high in 12, which passes (rev-vdW-DF2 was 1.0 decades off, too high in 10, and passes). The 43 full layers' densities were 27% off, which misses. On metals the outcome was right for 42 of 43 molecules that react on heating, and 18 of 27 that leave whole, which misses. Another 5 of its slowest cases hadn't ended. No rate was checked for a precursor of Mo, Ru or Hf, on a native oxide, or for any precursor on a layer.", "In r²SCAN+rVV10, 39 bound states moved by 0.02 eV on average (1% of the binding), and by 0.2 eV at most. The tops of 34 fastest reactions moved by 0.11 eV (11% of the barrier): four were lower by 0.1 to 0.5 eV, and three were higher, the worst by 0.8 and 1.2 eV. Once a slower reaction's top fell by 0.5 eV, which made it the fastest. Both searches share their potentials and their rules for sites, so they can miss the same path.", "Outside the rates, energies are electronic ones, extrapolated to no smearing, with no zero-point, thermal or entropy terms and no spin–orbit coupling. They hold for this slab and coverage, and the slab's size wasn't varied for this case.", "The face is one ideal slab, without steps, defects or impurities other than any that its description names, and it carries one such molecule in each cell.", "These are calculated steps on ideal slabs, and no forecast of whether or where a film grows, even where the methods agree. A rule that we built on such steps called 22 of 50 published cases of selective deposition rightly (44%), where always saying “no selectivity” gets 25."], "binding": {"value": {"quantity": "adsorption energy, which is negative where it binds. With its sign turned it's the barrier to desorption, if none lies in the way of adsorption", "eV": {"r²SCAN+rVV10": -0.36, "HSE06-D3(BJ)": -0.56, "optB88-vdW": -0.49, "rev-vdW-DF2": -0.35}, "agreement": "The slab's 4 methods with dispersion agree on the sign, and span 0.21 eV, or 58% of r²SCAN+rVV10's value."}, "relaxed_poses_above_the_lowest_in_r²SCAN+rVV10_eV": "0.00, 0.00, 0.00, 0.00, 0.01, 0.01, 0.03. These are the relaxations' own energies, before any search for a lower magnetic state.", "held_by": "no bond or hydrogen bond, going by distances", "shortest_distances_Å": {"its Cl to the face's H": 2.92}, "states": {"the surface alone": {"bonded_neighbours_Å": {"H110": "Si86 1.49", "H120": "Si96 1.49"}, "bader_charges_e": {"H110": -0.69, "H120": -0.69}, "gap_eV": {"r²SCAN+rVV10": 2.84, "HSE06-D3(BJ)": 3.43}, "band_edges_from_the_vacuum_eV": {"r²SCAN+rVV10": {"highest_filled": -6.14, "lowest_empty": -3.3}, "HSE06-D3(BJ)": {"highest_filled": -6.51, "lowest_empty": -3.08}}, "dipole_e_Å": -1.05}, "the free molecule": {"bonded_neighbours_Å": {"Mo121": "Cl126 2.22, Cl125 2.24, Cl122 2.24, Cl124 2.31, Cl123 2.31", "Cl125": "Mo121 2.24", "Cl126": "Mo121 2.22"}, "bader_charges_e": {"Mo121": 2.08, "Cl125": -0.39, "Cl126": -0.38}, "moments_muB": {"molecule": 1.0, "Mo121": 0.79}, "homo_lumo_gap_eV": {"r²SCAN+rVV10": 0.49, "HSE06-D3(BJ)": 1.66}}, "the bound molecule": {"bonded_neighbours_Å": {"H110": "Si86 1.49", "H120": "Si96 1.49", "Mo121": "Cl122 2.22, Cl126 2.23, Cl125 2.23, Cl123 2.31, Cl124 2.31", "Cl125": "Mo121 2.23", "Cl126": "Mo121 2.23"}, "bader_charges_e": {"H110": -0.69, "H120": -0.69, "Mo121": 2.07, "Cl125": -0.4, "Cl126": -0.4, "sum over the atoms from the gas": -0.03}, "moments_muB": {"cell": 1.0, "Mo121": 0.8}, "gap_eV": {"r²SCAN+rVV10": 0.18, "HSE06-D3(BJ)": 0.78}, "dipole_e_Å": -0.98}}, "vibrations": {"method": "r²SCAN+rVV10, harmonic, with imaginary wavenumbers written as negative", "moving_atoms": "Cl5Mo", "zero_point_energy_less_the_reactants_eV": 0.01, "wavenumbers_per_cm": [444, 406, 393, 379, 319, 184, 177, 175, 146, 123, 67, 63, 32, 30, 22, 17, 11, 9]}, "positions_Å": "Si86 2.66 -1.54 15.27; Si96 -2.66 1.54 15.27; H110 2.67 -1.55 16.76; H120 -2.67 1.54 16.76; Mo121 0.76 1.25 20.34; Cl122 1.25 2.09 22.33; Cl123 -0.29 -0.57 21.31; Cl124 1.78 3.02 19.27; Cl125 2.14 -0.15 19.27; Cl126 -1.14 1.74 19.27"}, "reactions": [{"sort": "a swap of its Cl for the hydrogen of the face's Si–H", "equation": "Si–H* + MoCl₅ → Si–Cl* + MoHCl₄", "reacting_bonds": {"where_the_path's_search_began": "at a SiH bonded to three C", "bonds_to_form": ["Si95–Cl122", "Mo121–H119"], "bonds_to_break": ["Si95–H119"], "bonds_free_to_break_or_stay": ["Mo121–Cl122"]}, "outcome": "One saddle was found on the path.", "clusters": "A value “on a cluster” is the slab's in HSE06-D3(BJ), plus the named method's less HSE06-D3(BJ)'s on C3H10Cl5MoSi, which is cut from each structure around the reacting atoms, with H on its 9 cut bonds. A gas is its own cluster. Those runs are the DFT code's, all-electron and scalar-relativistic, with the functionals in x2c-TZVPPall with added diffuse functions, and with no counterpoise correction. CCSD(T) is on restricted Hartree–Fock orbitals, with a frozen core and frozen natural orbitals, in x2c-TZVPPall, and MP2 adds the step to x2c-QZVPPall with diffuse functions, without extrapolating. Whatever the cluster leaves out, such as most of a molecule's binding by dispersion, stays the hybrid's. As a test of the cut, the change from r²SCAN+rVV10 to HSE06-D3(BJ) in the barrier differs by 0.21 eV between cluster and slab, or 14% of that value.", "values": [{"quantity": "barrier, from the bound molecule to the highest saddle", "eV": {"r²SCAN+rVV10": 1.48, "HSE06-D3(BJ)": 1.29, "optB88-vdW": 1.43, "rev-vdW-DF2": 1.41}, "agreement": "The slab's 4 methods with dispersion span 0.19 eV, or 13% of r²SCAN+rVV10's value."}, {"quantity": "energy of the highest saddle, from the reactants apart", "eV": {"r²SCAN+rVV10": 1.12, "CCSD(T) on a cluster": 0.84, "HSE06-D3(BJ)": 0.72, "optB88-vdW": 0.94, "rev-vdW-DF2": 1.06, "ωB97M-V on a cluster": 0.78}, "agreement": "The slab's 4 methods with dispersion agree on the sign, and span 0.40 eV, or 36% of r²SCAN+rVV10's value."}, {"quantity": "reaction energy with all the products on the surface, from the reactants apart", "eV": {"r²SCAN+rVV10": -0.7, "CCSD(T) on a cluster": -1.09, "HSE06-D3(BJ)": -1.08, "optB88-vdW": -0.7, "rev-vdW-DF2": -0.58, "ωB97M-V on a cluster": -1.2}, "agreement": "The slab's 4 methods with dispersion agree on the sign, and span 0.50 eV, or 71% of r²SCAN+rVV10's value."}, {"quantity": "reaction energy with the by-product in the gas, from the reactants apart", "eV": {"r²SCAN+rVV10": -0.32, "CCSD(T) on a cluster": -0.56, "HSE06-D3(BJ)": -0.52, "optB88-vdW": -0.22, "rev-vdW-DF2": -0.23, "ωB97M-V on a cluster": -0.66}, "agreement": "The slab's 4 methods with dispersion agree on the sign, and span 0.30 eV, or 94% of r²SCAN+rVV10's value."}, {"quantity": "desorption energy of the by-product, which includes the surface's relaxation afterwards, with no barrier searched for", "eV": {"r²SCAN+rVV10": 0.38, "CCSD(T) on a cluster": 0.53, "HSE06-D3(BJ)": 0.56, "optB88-vdW": 0.48, "rev-vdW-DF2": 0.34, "ωB97M-V on a cluster": 0.54}, "agreement": "The slab's 4 methods with dispersion agree on the sign, and span 0.22 eV, or 58% of r²SCAN+rVV10's value."}], "states": [{"state": "the path's start", "is": "a minimum", "energy_eV": -0.32, "lengths_Å": {"Si95–Cl122": 4.45, "Mo121–H119": 3.48, "Si95–H119": 1.49, "Mo121–Cl122": 2.23}, "bonded_neighbours_Å": {"Si95": "H119 1.49, C79 1.88, C80 1.88, C83 1.88", "H119": "Si95 1.49", "Mo121": "Cl122 2.23, Cl126 2.23, Cl125 2.23, Cl124 2.31, Cl123 2.31", "Cl122": "Mo121 2.23"}, "bader_charges_e": {"Si95": 2.87, "H119": -0.7, "Mo121": 2.08, "Cl122": -0.39, "sum over the atoms from the gas": -0.02}, "moments_muB": {"cell": 1.0, "Mo121": 0.79}, "gap_eV": {"r²SCAN+rVV10": 0.28, "HSE06-D3(BJ)": 0.91}, "dipole_e_Å": -1.13}, {"state": "the saddle", "is": "a saddle", "energy_eV": 1.12, "lengths_Å": {"Si95–Cl122": 2.75, "Mo121–H119": 1.9, "Si95–H119": 1.89, "Mo121–Cl122": 2.41}, "angles_deg": {"H119–Si95–Cl122": 59, "Mo121–Cl122–Si95": 89, "Si95–H119–Mo121": 146, "Cl122–Mo121–H119": 66}, "imaginary_wavenumber_per_cm": 214, "bonded_neighbours_Å": {"Si95": "C80 1.86, C79 1.86, C83 1.90, H119 1.89", "H119": "Si95 1.89, Mo121 1.90", "Mo121": "H119 1.90, Cl126 2.26, Cl125 2.26, Cl124 2.31, Cl123 2.31, Cl122 2.41", "Cl122": "Mo121 2.41"}, "bader_charges_e": {"Si95": 2.7, "H119": -0.46, "Mo121": 2.04, "Cl122": -0.54}, "moments_muB": {"cell": 1.0, "Mo121": 0.81}, "gap_eV": {"r²SCAN+rVV10": 0.57, "HSE06-D3(BJ)": 1.62}, "dipole_e_Å": -1.46}, {"state": "the path's end", "is": "a minimum", "energy_eV": -0.7, "lengths_Å": {"Si95–Cl122": 2.09, "Mo121–H119": 1.66, "Si95–H119": 4.21, "Mo121–Cl122": 3.58}, "bonded_neighbours_Å": {"Si95": "C80 1.86, C79 1.86, C83 1.87, Cl122 2.09", "H119": "Mo121 1.66", "Mo121": "H119 1.66, Cl125 2.22, Cl126 2.23, Cl123 2.28, Cl124 2.28", "Cl122": "Si95 2.09"}, "bader_charges_e": {"Si95": 2.92, "H119": -0.17, "Mo121": 1.91, "Cl122": -0.78}, "moments_muB": {"cell": 1.0, "Mo121": 0.79}, "gap_eV": {"r²SCAN+rVV10": 0.94, "HSE06-D3(BJ)": 2.08}, "dipole_e_Å": -1.2}, {"state": "the surface after the step", "is": "a minimum", "lengths_Å": {"Si95–Cl122": 2.07}, "bonded_neighbours_Å": {"Si95": "C80 1.87, C79 1.87, C83 1.87, Cl122 2.07", "Cl122": "Si95 2.07"}, "bader_charges_e": {"Si95": 2.93, "Cl122": -0.78}, "gap_eV": {"r²SCAN+rVV10": 2.82, "HSE06-D3(BJ)": 3.41}, "band_edges_from_the_vacuum_eV": {"r²SCAN+rVV10": {"highest_filled": -6.29, "lowest_empty": -3.47}, "HSE06-D3(BJ)": {"highest_filled": -6.68, "lowest_empty": -3.26}}, "dipole_e_Å": -1.13}, {"state": "the leaving gas", "is": "a molecule of MoHCl₄", "lengths_Å": {"Mo121–H119": 1.66}, "bonded_neighbours_Å": {"H119": "Mo121 1.66", "Mo121": "H119 1.66, Cl125 2.22, Cl126 2.22, Cl124 2.27, Cl123 2.28"}, "bader_charges_e": {"H119": -0.17, "Mo121": 1.91}, "moments_muB": {"molecule": 1.0, "Mo121": 0.79}, "homo_lumo_gap_eV": {"r²SCAN+rVV10": 0.92, "HSE06-D3(BJ)": 2.09}}], "vibrations_at_its_top": {"method": "r²SCAN+rVV10, harmonic, with imaginary wavenumbers written as negative", "moving_atoms": "HCl5MoSi", "zero_point_energy_less_the_reactants_eV": -0.06, "wavenumbers_per_cm": [1158, 878, 719, 505, 450, 391, 385, 362, 317, 303, 296, 199, 174, 163, 141, 127, 100, 93, 82, 71, 49, 48, 34, -184]}, "positions_Å": {"the saddle": "C79 4.43 4.60 14.72; C80 4.43 7.70 14.72; C83 7.08 6.15 14.74; Si95 5.27 6.15 15.33; H119 4.22 6.15 16.89; Mo121 4.22 6.15 18.79; Cl122 6.43 6.15 17.82; Cl123 4.14 8.46 18.85; Cl124 4.14 3.84 18.85; Cl125 5.30 6.15 20.78; Cl126 1.96 6.15 18.89", "the surface after the step": "C79 4.44 4.61 14.67; C80 4.44 7.69 14.67; C83 7.10 6.15 14.67; Si95 5.33 6.15 15.25; Cl122 5.33 6.15 17.32"}}, {"sort": "exchange of its Cl with the face's Si–H", "equation": "Si–H* + MoCl₅ → Si–MoCl₄* + HCl", "outcome": "DFT joined no sound path from the reactants to the product. Nor did it find a saddle near the proposed top.", "doubts": ["Some of these results are doubtful; see the notes after them."], "values": [{"quantity": "barrier, from the bound molecule to the constrained top", "eV": {"r²SCAN+rVV10": 1.93, "HSE06-D3(BJ)": 1.54, "optB88-vdW": 2.07, "rev-vdW-DF2": 2.08}, "agreement": "The slab's 4 methods with dispersion span 0.54 eV, or 28% of r²SCAN+rVV10's value."}, {"quantity": "energy of the constrained top, from the reactants apart", "eV": {"r²SCAN+rVV10": 1.57, "HSE06-D3(BJ)": 0.97, "optB88-vdW": 1.58, "rev-vdW-DF2": 1.73}, "agreement": "The slab's 4 methods with dispersion agree on the sign, and span 0.76 eV, or 48% of r²SCAN+rVV10's value."}, {"quantity": "reaction energy with the by-product in the gas, from the reactants apart", "eV": {"r²SCAN+rVV10": 1.62, "HSE06-D3(BJ)": 1.06, "optB88-vdW": 1.46, "rev-vdW-DF2": 1.55}, "agreement": "The slab's 4 methods with dispersion agree on the sign, and span 0.56 eV, or 35% of r²SCAN+rVV10's value."}], "states": [{"state": "the constrained top", "lengths_Å": {"H111–Cl124": 1.28, "Mo121–Si87": 3.64, "Si87–H111": 5.53, "Mo121–Cl124": 4.64}, "bonded_neighbours_Å": {"Si87": "C75 1.88, C80 1.89, C84 1.89", "H111": "Cl124 1.28", "Mo121": "Cl123 2.21, Cl125 2.24, Cl126 2.26, Cl122 2.27", "Cl124": "H111 1.28"}, "bader_charges_e": {"Si87": 2.17, "H111": 0.3, "Mo121": 1.77, "Cl124": -0.32}, "moments_muB": {"cell": 1.0, "Mo121": 1.44, "Si87": -0.44, "Cl126": 0.12}, "gap_eV": {"r²SCAN+rVV10": 1.3, "HSE06-D3(BJ)": 1.9}, "dipole_e_Å": -1.44}, {"state": "the surface after the step", "is": "a minimum", "lengths_Å": {"Mo121–Si85": 2.9}, "bonded_neighbours_Å": {"Si85": "C83 1.90, C82 1.90, C73 1.90, Mo121 2.90", "Mo121": "Cl125 2.24, Cl122 2.24, Cl123 2.30, Cl124 2.30, Si85 2.90"}, "bader_charges_e": {"Si85": 2.16, "Mo121": 1.68}, "moments_muB": {"cell": 1.0, "Mo121": 0.84}, "gap_eV": {"r²SCAN+rVV10": 0.54, "HSE06-D3(BJ)": 1.4}, "band_edges_from_the_vacuum_eV": {"r²SCAN+rVV10": {"highest_filled": -6.28, "lowest_empty": -5.74}, "HSE06-D3(BJ)": {"highest_filled": -6.81, "lowest_empty": -5.41}}, "dipole_e_Å": -1.18}], "notes_on_the_results": {"doubts": ["Its top is no saddle, but a structure on the way that stands in for one, so it's rough."]}}], "rates": {"about": "Rates are by transition-state theory, from each named method's energies on r²SCAN+rVV10's structures, with a value for each temperature. The spread is the range of the methods' logarithms. rev-vdW-DF2 and optB88-vdW are close kin, so their agreement shows little. Gases are ideal, with their translation, rigid rotation, symmetry number and spin. Calculated vibrations are r²SCAN+rVV10's harmonic ones, of the whole molecule and of the surface's light atoms that it engages. A small imaginary one counts as real, and any under 50 cm⁻¹ is raised to that. Estimated vibrations come from a rule of ours, which turns a gas's rigid motions into soft vibrations and is fitted to calculated ones, so their prefactors are only typical ones. On 919 calculated states, most of them outside that fit, it misses the free energy's thermal part by 12% on average (about 13-fold in a rate at 280 °C), and by far more with bulky ligands, so it's shifted to match a like calculated state where there is one. Every site is taken to cover 0.2 nm², to match the calculated one, to ignore its neighbours and to trap each molecule that strikes it while it's empty. Desorption follows from that by detailed balance. “At once” marks a constant over kT/h, about 10¹³ s⁻¹, where this theory fails and no spread is given. A reaction's rate is how fast an unreacted site is converted for good, if that were its only reaction. A product can fall back until its by-product leaves, or until a further step uses it up, which is assumed to take a second. Only the time that a site spends unreacted is counted, so a rate can exceed that step's. The rate includes the wait for a molecule, so it can't exceed the collisions, and methods that all reach that limit may still differ on the barrier. Tunnelling, other conformers and a weakly bound molecule's free gliding are left out, so the spread isn't the whole error. These are single steps on an ideal face, and not rates of growth.", "celsius": [150, 250, 350, 450], "gas_pressure_Pa": 10, "log10_collisions_with_a_site_per_second": [4.2, 4.1, 4.1, 4.1], "the_whole_molecule": {"vibrations": "calculated", "entropy_of_adsorption_J_per_mol_K_at_250_C_and_1_bar": -165, "desorption": {"log10_rate_constant_per_second": {"r²SCAN+rVV10": ["at once", "at once", "at once", "at once"], "rev-vdW-DF2": ["at once", "at once", "at once", "at once"], "optB88-vdW": [12.0, 12.9, "at once", "at once"], "HSE06-D3(BJ)": [11.1, 12.2, 12.9, "at once"]}}, "log10_share_of_sites_taken_if_it_did_not_react": {"r²SCAN+rVV10": [-9.3, -10.0, -10.4, -10.7], "rev-vdW-DF2": [-9.5, -10.1, -10.5, -10.8], "optB88-vdW": [-7.8, -8.8, -9.4, -9.8], "HSE06-D3(BJ)": [-6.9, -8.0, -8.7, -9.3], "spread": [2.6, 2.1, 1.8, 1.5]}}, "reactions": [{"equation": "Si–H* + MoCl₅ → Si–Cl* + MoHCl₄", "vibrations": "calculated", "over_its_transition_state_from_the_bound_molecule": {"log10_prefactor_per_second_at_250_C": 11.8, "arrhenius_activation_energy_eV_at_250_C": {"r²SCAN+rVV10": 1.42, "rev-vdW-DF2": 1.35, "optB88-vdW": 1.37, "HSE06-D3(BJ)": 1.22}, "log10_rate_constant_per_second": {"r²SCAN+rVV10": [-5.1, -1.9, 0.3, 1.9], "rev-vdW-DF2": [-4.2, -1.1, 0.9, 2.5], "optB88-vdW": [-4.4, -1.3, 0.8, 2.3], "HSE06-D3(BJ)": [-2.7, 0.0, 1.9, 3.3], "spread": [2.4, 1.9, 1.6, 1.4]}}, "log10_reverse_rate_constant_per_second": {"r²SCAN+rVV10": [-9.4, -5.4, -2.7, -0.7], "rev-vdW-DF2": [-7.2, -3.6, -1.2, 0.6], "optB88-vdW": [-7.3, -3.7, -1.2, 0.6], "HSE06-D3(BJ)": [-9.2, -5.2, -2.5, -0.5], "spread": [2.2, 1.8, 1.5, 1.3]}, "desorption_of_its_by_product": {"log10_rate_constant_per_second": {"r²SCAN+rVV10": ["at once", "at once", "at once", "at once"], "rev-vdW-DF2": ["at once", "at once", "at once", "at once"], "optB88-vdW": [12.5, "at once", "at once", "at once"], "HSE06-D3(BJ)": [11.5, 12.5, "at once", "at once"]}}, "log10_chance_that_a_colliding_molecule_reacts_before_it_leaves": {"r²SCAN+rVV10": [-18.6, -16.0, -14.2, -12.8], "rev-vdW-DF2": [-17.9, -15.4, -13.7, -12.4], "optB88-vdW": [-16.5, -14.3, -12.7, -11.5], "HSE06-D3(BJ)": [-13.9, -12.1, -10.9, -10.0], "spread": [4.7, 3.9, 3.3, 2.8]}, "log10_rate_per_site_per_second_if_it_were_the_only_reaction": {"r²SCAN+rVV10": [-14.4, -11.8, -10.1, -8.7], "rev-vdW-DF2": [-13.7, -11.3, -9.6, -8.3], "optB88-vdW": [-12.3, -10.1, -8.6, -7.5], "HSE06-D3(BJ)": [-9.7, -8.0, -6.8, -5.9], "spread": [4.7, 3.8, 3.3, 2.8]}}, {"equation": "Si–H* + MoCl₅ → Si–MoCl₄* + HCl", "note": "A constrained structure stands in for its transition state, so its rate is rough.", "vibrations": "calculated and estimated", "over_its_transition_state_from_the_bound_molecule": {"log10_prefactor_per_second_at_250_C": 11.8, "log10_rate_constant_per_second": {"r²SCAN+rVV10": [-10.4, -6.1, -3.3, -1.2], "rev-vdW-DF2": [-12.2, -7.6, -4.5, -2.2], "optB88-vdW": [-12.1, -7.5, -4.4, -2.2], "HSE06-D3(BJ)": [-5.7, -2.4, -0.1, 1.6], "spread": [6.5, 5.2, 4.4, 3.8]}}, "log10_rate_per_site_per_second_if_it_were_the_only_reaction": {"r²SCAN+rVV10": [-19.7, -16.1, -13.7, -11.8], "rev-vdW-DF2": [-21.7, -17.7, -15.0, -13.0], "optB88-vdW": [-19.9, -16.3, -13.8, -11.9], "HSE06-D3(BJ)": [-12.7, -10.4, -8.8, -7.7], "spread": [9.0, 7.3, 6.2, 5.3]}}]}, "notes_on_the_results": {"doubts": ["It ends on a hexagonally stacked bilayer, which is one of this polytype's two sorts of terrace."]}, "run_times": ["placing of the adsorbate's starts, by geometry alone: 3 s on 4 vCPUs (AMD EPYC).", "relaxations with a learned potential, and not DFT, 2 runs (126 atoms): 2 to 34 s each on one shared H100.", "anneals by molecular dynamics, and relaxations with a learned potential, and not DFT, 3 runs (120 to 126 atoms): 45 to 56 s each on one shared H100.", "search for poses with the learned potential PET-MAD-S 1.6.0 and D3 (126 atoms): 1,003 s on 16 vCPUs (Intel Xeon).", "r²SCAN+rVV10 relaxation, with the learned potential PET-MAD choosing the steps, 13 runs (120 to 126 atoms): 34 to 814 s each on 16 vCPUs (AMD EPYC, Intel Xeon).", "r²SCAN+rVV10 single point, with a search for lower electronic states, 11 runs (120 to 126 atoms): 43 to 208 s each on 16 vCPUs (AMD EPYC, Intel Xeon).", "r²SCAN+rVV10 relaxation of a molecule in the DFT code, with the learned potential PET-MAD choosing the steps, 3 runs (2 to 6 atoms): 25 to 102 s each on 8 vCPUs (AMD EPYC, Intel Xeon).", "r²SCAN+rVV10 single point of a molecule in the DFT code, with a search for lower electronic states, 3 runs (2 to 6 atoms): 23 to 73 s each on 8 vCPUs (AMD EPYC, Intel Xeon).", "search for the step's paths with the learned potential PET-MAD and D3(BJ), 2 runs (126 atoms): 881 to 12,516 s each on 16 vCPUs (AMD EPYC).", "first guesses at the step's saddles with the learned potential PET-MAD and D3(BJ), 2 runs (126 atoms): 222 to 266 s each on 16 vCPUs (AMD EPYC, Intel Xeon).", "searches for saddles and their ends with a learned potential, and not DFT, 6 runs (126 atoms): 6 to 404 s each on one shared H100.", "turning groups about their bonds, with no energies, 2 runs: 2 s each on 4 vCPUs (AMD EPYC, Intel Xeon).", "checks of the proposed structures with the learned potential PET-MAD and D3(BJ), 2 runs (126 atoms): 99 to 141 s each on 8 vCPUs (AMD EPYC, Intel Xeon).", "r²SCAN+rVV10 search for saddles and their ends in the DFT code, with the learned potential PET-MAD choosing the steps, 2 runs (126 atoms): 1,038 to 4,841 s each on 32 vCPUs (AMD EPYC, Intel Xeon).", "rev-vdW-DF2 single point of a molecule in the DFT code, with a search for lower electronic states, 3 runs (2 to 6 atoms): 31 to 70 s each on 8 vCPUs (AMD EPYC, Intel Xeon).", "optB88-vdW single point of a molecule in the DFT code, with a search for lower electronic states, 3 runs (2 to 6 atoms): 29 to 75 s each on 8 vCPUs (AMD EPYC, Intel Xeon).", "HSE06-D3(BJ) single point of a molecule in the DFT code, with a search for lower electronic states (6 atoms): 12 s on one H200.", "HSE06-D3(BJ) single point of a molecule in the DFT code, with a search for lower electronic states (6 atoms): 55 s on 16 vCPUs (AMD EPYC).", "rev-vdW-DF2 single point, with a search for lower electronic states, 4 runs (120 to 126 atoms): 56 to 165 s each on 16 vCPUs (AMD EPYC, Intel Xeon).", "optB88-vdW single point, with a search for lower electronic states, 4 runs (120 to 126 atoms): 47 to 165 s each on 16 vCPUs (AMD EPYC, Intel Xeon).", "HSE06-D3(BJ) single point, with a search for lower electronic states, 4 runs (120 to 126 atoms): 92 to 960 s each on 16 vCPUs (AMD EPYC, Intel Xeon).", "rev-vdW-DF2 single points on 4 structures in the DFT code, with a search for lower electronic states (126 atoms): 187 s on 16 vCPUs (AMD EPYC).", "optB88-vdW single points on 4 structures in the DFT code, with a search for lower electronic states (126 atoms): 702 s on 16 vCPUs (AMD EPYC).", "HSE06-D3(BJ) single points on 4 structures in the DFT code, with a search for lower electronic states (126 atoms): 2,687 s on 16 vCPUs (Intel Xeon).", "search for the lowest product with the learned potential PET-MAD and D3(BJ) (126 atoms): 317 s on 16 vCPUs (AMD EPYC).", "r²SCAN+rVV10 search near a path's top in the DFT code, with the learned potential PET-MAD choosing the steps (126 atoms): 326 s on 16 vCPUs (AMD EPYC).", "ωB97M-V single point, with a search for lower electronic states (126 atoms): 1,097 s on 16 vCPUs (AMD EPYC).", "HSE06-D3(BJ) single point of a molecule in the DFT code, with a search for lower electronic states (2 atoms): 35 s on 8 vCPUs (AMD EPYC).", "r²SCAN+rVV10 force constants by finite differences in the DFT code, 5 runs (120 to 126 atoms): 76 to 1,939 s each on 16 vCPUs (AMD EPYC, Intel Xeon).", "r²SCAN+rVV10 force constants by finite differences in the DFT code, 2 runs (6 atoms): 429 to 568 s each on 8 vCPUs (AMD EPYC, Intel Xeon).", "single points of a molecule or a capped cluster in HSE06-D3(BJ), ωB97M-V, r²SCAN+rVV10, in a triple-zeta basis, in the DFT code, 7 runs (6 to 20 atoms): 7 to 406 s each on 8 vCPUs (AMD EPYC, Intel Xeon).", "CCSD(T) of a molecule or a capped cluster in a triple-zeta basis, with MP2 in a quadruple-zeta one, in the DFT code, 2 runs (14 atoms): 37 to 79 s each on 8 vCPUs (AMD EPYC).", "CCSD(T) of a molecule or a capped cluster in a triple-zeta basis, with MP2 in a quadruple-zeta one, in the DFT code, 2 runs (6 atoms): 597 to 642 s each on 16 vCPUs (AMD EPYC, Intel Xeon).", "CCSD(T) of a molecule or a capped cluster in a triple-zeta basis, with MP2 in a quadruple-zeta one, in the DFT code, 3 runs (20 atoms): 1,372 to 4,281 s each on 32 vCPUs (AMD EPYC, Intel Xeon)."]}